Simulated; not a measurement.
{"formula": "Y2CoIrGa", "space_group": "Imm2", "property": "magnetic ordering temperature, exchange couplings and magnons", "method": {"name": "r²SCAN linear response, with a classical Monte Carlo", "program": "The DFT code and UppASD 6.0.2"}, "notes": ["The spins are turned slightly, with all the electrons free to relax, and the energy is mapped on E = −Σ J e·e over pairs of unit vectors, so a positive J favours parallel spins.", "The Curie–Weiss temperature is much rougher than an ordering temperature, and can have the wrong sign where couplings compete.", "A coupling's neighbours are the number of such pairs that an atom of its first site has, on average.", "The values leave out spin–orbit coupling.", "The remaining notes are on the crystal's structure and ground state.", "r²SCAN puts the magnetic metals Cr, Fe and Co too low in energy beside many of their compounds, so one that has been made can seem unstable, most of all where that element is among its competing phases.", "r²SCAN can give a metal moments that are too large, or that the real one lacks, and can choose the wrong order."], "caution": "Some of these results are doubtful; see the notes after them.", "structure": {"cell": {"a": 4.199, "b": 8.406, "c": 5.49}, "sites": [["Y", "4d", 0, 0.2944, 0], ["Co", "2a", 0, 0, 0.2634], ["Ir", "2a", 0, 0, 0.7071], ["Ga", "2b", 0, 0.5, 0.5075]], "relaxed_in": "r²SCAN", "starting_structure": "a calculated one from the Open Quantum Materials Database"}, "values": {"curie_temperature_K": 147, "mean_field_temperature_K": 193, "curie_weiss_temperature_K": 193, "model_keeps_the_order": true, "magnon_bandwidth_meV": 189, "mean_spins_with_what_they_induce_μB": {"Co": 1.02}, "chief_couplings": [{"pair": "Co–Co", "distance_Å": 4.2, "neighbours": 2, "J_meV": 8.5}, {"pair": "Co–Co", "distance_Å": 5.44, "neighbours": 8, "J_meV": 1.9}, {"pair": "Co–Co", "distance_Å": 5.49, "neighbours": 2, "J_meV": -2.4}, {"pair": "Co–Co", "distance_Å": 6.91, "neighbours": 4, "J_meV": 5.4}, {"pair": "Co–Co", "distance_Å": 8.05, "neighbours": 8, "J_meV": 0.45}, {"pair": "Co–Co", "distance_Å": 8.4, "neighbours": 2, "J_meV": 2.0}, {"pair": "Co–Co", "distance_Å": 8.4, "neighbours": 2, "J_meV": -1.3}, {"pair": "Co–Co", "distance_Å": 10.04, "neighbours": 4, "J_meV": -0.7}, {"pair": "Co–Co", "distance_Å": 10.04, "neighbours": 4, "J_meV": 0.0}]}, "ground_state": {"method": "r²SCAN", "program": "dft", "energy_above_hull_meV_per_atom": 51, "magnetic_order": "ferromagnetic"}, "notes_on_the_results": {"notes": ["In this calculation it is a metal. The moment on Y (0.11 μB) counts as induced, and not as a spin. Induced moments are by Hirshfeld's partitioning.", "All of one atom's couplings add up to: Co +49.8 meV. The model fades them out between 12 and 24 Å, and each sum is of the faded ones, though the chief couplings are given whole.", "This order isn't quite stable in the model, but cooling it in UppASD finds nothing that is lower by a thousandth of its energy.", "In one direction its order has next to no stiffness, since its layers or chains are hardly coupled or since couplings cancel, and a lone layer or chain of such spins never quite orders. So the Monte Carlo's figure is only an estimate: the temperature at which the order spreads across the finite sample that was simulated, or across one of its layers. Whether and where the real crystal orders would depend on its anisotropy and on quantum fluctuations, which are left out.", "The magnons are from linear spin-wave theory without anisotropy, and some spins twist almost freely, at least in one direction, so no stiffness is given for the long waves. The higher magnons would be broadened by the electrons' spin flips. The model holds these small moments at a fixed size, so its magnons may be far off.", "The response is on a k-mesh of 1,080 points, with a smearing of 0.1 eV.", "Moments this small change their size as they turn, which the model leaves out, so the temperatures may be wrong by a factor of two or more.", "A metal's distant couplings converge slowly. In our test on 142 metals of up to 16 atoms, by the force theorem, a k-mesh 1.5 times as fine, with the couplings faded out by 36 Å, changed the mean-field temperature by a median 1%. It changed those stiffnesses and magnon speeds that we would give as values by a median 3%, and one in ten by over 14%, and it reversed the order's stability against small turns in 9 of the metals."]}, "run_times": {"this_property": ["r²SCAN single point (5 atoms, 160 k-points, spin-polarised, light settings): 13 s on 4 vCPUs (AMD EPYC).", "r²SCAN single point with exchange couplings (5 atoms, 1,080 k-points, spin-polarised): 7.2 min on 8 vCPUs (Intel Xeon).", "UppASD, classical Heisenberg Monte Carlo temperature scan with the model's ground state and spin waves (1 spin and 311 couplings per cell, supercells of some thousands of spins): 7.2 min on 2 vCPUs (AMD EPYC).", "Together these used 73 vCPU-minutes."]}}